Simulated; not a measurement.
{"formula": "Sr2VN3", "space_group": "C2/c", "property": "electric field gradients and quadrupole couplings", "method": {"name": "r²SCAN", "program": "dft", "known_error": "In our tests on 74 crystals, 83 quadrupole couplings of various elements lay typically 10% from the measured ones, and within 25% four times in five, though small ones can be far off."}, "notes": ["The gradients are for atoms at rest. Vzz is the tensor's principal value of largest size. A coupling is the size of eQVzz/h, for the isotope's tabulated quadrupole moment Q (Stone, IAEA, INDC(NDS)-0833, 2021). A site's number counts its element's sites in the structure's order.", "The remaining notes are on the crystal's structure and ground state.", "The gap in r²SCAN is typically 20 to 30% too narrow, by our tests."], "structure": {"cell": {"a": 5.703, "b": 10.987, "c": 12.296, "beta": 90.75}, "sites": [["Sr", "8f", 0.2456, 0.1109, 0.4228], ["Sr", "8f", 0.2464, 0.1973, 0.8539], ["V", "8f", 0.2449, 0.4978, 0.3359], ["N", "4e", 0, 0.0237, 0.25], ["N", "4e", 0, 0.5516, 0.25], ["N", "8f", 0.2239, 0.3399, 0.3666], ["N", "8f", 0.2394, 0.0894, 0.0467]], "relaxed_in": "r²SCAN", "starting_structure": "a calculated one from the Materials Project"}, "values": {"sites": {"Sr1": {"Vzz_1e21_V_per_m2": -5.66, "asymmetry": 0.49, "isotope": "87Sr", "quadrupole_coupling_size_MHz": 41.7, "highest_NQR_line_MHz": 6.82}, "Sr2": {"Vzz_1e21_V_per_m2": -6.48, "asymmetry": 0.12, "isotope": "87Sr", "quadrupole_coupling_size_MHz": 47.8, "highest_NQR_line_MHz": 7.95}, "V": {"Vzz_1e21_V_per_m2": 3.31, "asymmetry": 0.49, "Vzz_axis": "along a", "isotope": "51V", "quadrupole_coupling_size_MHz": 4.17, "highest_NQR_line_MHz": 0.871}, "N1": {"Vzz_1e21_V_per_m2": -1.78, "asymmetry": 0.41, "isotope": "14N", "quadrupole_coupling_size_MHz": 0.881, "highest_NQR_line_MHz": 0.752}, "N2": {"Vzz_1e21_V_per_m2": -1.88, "asymmetry": 0.19, "isotope": "14N", "quadrupole_coupling_size_MHz": 0.929, "highest_NQR_line_MHz": 0.74}, "N3": {"Vzz_1e21_V_per_m2": 2.24, "asymmetry": 0.77, "isotope": "14N", "quadrupole_coupling_size_MHz": 1.11, "highest_NQR_line_MHz": 1.04}, "N4": {"Vzz_1e21_V_per_m2": 2.32, "asymmetry": 0.78, "isotope": "14N", "quadrupole_coupling_size_MHz": 1.14, "highest_NQR_line_MHz": 1.08}}}, "ground_state": {"method": "r²SCAN", "program": "dft", "energy_above_hull_meV_per_atom": 0, "magnetic_order": "none"}, "notes_on_the_results": {"notes": ["By Löwdin's projections, V's d orbitals hold 3.55 electrons, and dxy + dx²−y² − (dxz + dyz)/2 − dz² is +0.14, with z along the axis of Vzz. These counts move charge from anions to cations, so they compare only between sites with like neighbours, and to about 0.03 electron. A positive imbalance makes Vzz more positive, but uneven p orbitals, which aren't counted, often outweigh it."]}, "run_times": {"this_property": ["r²SCAN single point with electric field gradients (24 atoms, 120 k-points): 11 s on 16 vCPUs (AMD EPYC).", "r²SCAN single point (24 atoms, 120 k-points): 16 s on 16 vCPUs (AMD EPYC).", "Together these used 7.2 vCPU-minutes."]}}